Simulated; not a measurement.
{"material": "amorphous MgAl₂O₄", "defect": "Rh in place of Mg", "method": "These results are calculated by density functional theory, in the hybrid HSE06 unless a key names another functional. The film is modelled by 6 periodic cells, with no surface, which were chosen from 8 for a low energy and a wide gap. First the learned potential PET-MAD-S 1.6 quenched them from the melt at about 60 K/ps, with springs to keep hot anions from pairing. r²SCAN then aged each by keeping whichever of over 100 local disturbances lowered it, and r²SCAN+rVV10 relaxed it to zero stress. Plain r²SCAN then relaxed its atoms once more. Each site is a random Mg atom of a cell. The film only relaxes about the defect, and isn't melted or annealed with it, so an impurity that was there during growth may be bonded otherwise. Our plane-wave PAW DFT code relaxed each charge at fixed volume and spin, first in r²SCAN (500 eV) from distorted starts and from the neighbouring charges' structures, and then in HSE06 (450 eV) from the best of those, at the k-point (¼, ¼, ¼), with Γ too for the band edges. Spin–orbit coupling and zero-point motion are left out. Charged cells have Kumagai and Oba's correction, and vertical levels that of Gake et al., both in our own code, with the film's dielectric constants from perturbation theory in r²SCAN, at Γ in one to three of its cells.", "known_error": "In our tests, mostly on vacancies, H and main-group guests in oxides and nitrides, a site's thermodynamic level in HSE06 moved by 0.05 eV in VASP at the same structures (root mean square), by 0.2 in a cell four times as large, and by 0.2 with 60% more starts, which moved a mean of six sites by 0.1. Most hardly moved, and a few by 1 eV or more. Those starts moved HSE06's vertical levels by 0.4 eV, and formation energies in both HSE06 and r²SCAN by 0.2, apart from two sites in Si₃N₄. Where we compared them, HSE06's gaps of such cells lay from about 1.5 eV under measured ones (SiO₂ and AlN) to about 1 over (Nb₂O₅), so whether a level near an edge is in a real film's gap isn't settled.", "check_against_measurements": "In HSE06, eleven vertical levels in amorphous oxides were 0.9 eV from measured absorption, photoemission and detrapping energies (root mean square), which misses our bar of 0.6, though an absorption also has the attraction that these leave out. The error in a change was 1.2 eV, against 2.1 for predicting none. HSE06's thermodynamic levels in two silicate glasses failed against redox potentials in melts: under 80% of pairs were in order, and changes were worse than predicting none. A melt compensates each charge and these cells don't, and the errors follow the defect's charge, by about 1 eV for each unit.", "definitions": "A level is the Fermi level at which two relaxed charges are equal in energy, whatever barrier lies between them. A vertical level keeps the atoms of its first charge, and has no attraction between electron and hole. Each method's edges are its own highest filled and lowest empty levels of the same cell with nothing added. They can be tail states, and they and the film's own traps can lie on the miscoordinated atoms that a fast quench leaves. U is the level at which a charge gains an electron less that at which it loses one. It is given only at sites where every carrier is on or beside the defect, and the spin on the Rh changes in both steps with no bond between anions made or broken, so its mean needn't be the difference of the mean levels. A carrier counts as spread if under about half of it lies in a sphere of 15 atoms' volume. So small a cell can't hold a shallow, hydrogen-like state. A state with no unpaired electron is spin-restricted. Each method has its own state of each charge, which is the lowest that it found, except that one with a spread carrier has to be 0.7 eV lower to count, and one with a carrier trapped elsewhere 0.5 eV. Charges that weren't tried can be lower, as the film itself can trap further carriers. A bond is any contact within 0.45 Å of the covalent radii's sum that no third atom bridges at over 80°. Formation energies have the Fermi level at the method's own valence edge, and exchange atoms with fcc Rh and hcp Mg. They leave out what the glass itself gained, where undoing the defect shows a gain. If the Rh held all the change, its formal valence would be the charge plus 2. An atom's spin or share is that in its Voronoi cell.", "charges_tried": ["+2", "+1", "0", "−1"], "site": "1 of 6", "place_angstrom": [5.0, 9.57, 0.45], "bonds_of_the_Mg_that_was_there_in_r2scan": "O at 1.94, O at 1.99, O at 2.03, O at 2.06 Å", "the_host_cells_atoms_by_number_of_bonds_in_r2scan": {"Al": {"4": 15, "5": 14, "6": 1}, "Mg": {"4": 8, "5": 6, "6": 1}, "O": {"2": 1, "3": 34, "4": 25}}, "structure_before_relaxing_made_from_the_r2scan_host": {"lattice_angstrom": [[10.447, 0.019, -0.04], [0.021, 10.266, 0.181], [-0.04, 0.179, 10.483]], "positions_angstrom": {"Al1": [1.26, 9.81, 3.85], "Al2": [0.5, 5.47, 6.06], "Al3": [0.88, 9.59, 0.73], "Al4": [9.5, 1.02, 5.87], "Al5": [7.28, 7.59, 9.92], "Al6": [8.82, 6.41, 8.09], "Al7": [5.81, 3.59, 3.94], "Al8": [3.01, 1.25, 1.59], "Al9": [2.69, 9.31, 6.82], "Al10": [2.61, 4.46, 4.42], "Al11": [8.78, 2.96, 1.05], "Al12": [8.59, 1.31, 3.38], "Al13": [6.08, 1.05, 8.55], "Al14": [-0.02, 8.35, 6.32], "Al15": [10.11, 1.51, 8.99], "Al16": [6.67, 5.59, 6.21], "Al17": [2.53, 4.34, 1.5], "Al18": [4.44, 6.99, 9.82], "Al19": [10.18, 4.74, 2.85], "Al20": [4.85, 5.85, 2.76], "Al21": [2.59, 7.57, 1.63], "Al22": [6.97, 7.8, 2.28], "Al23": [10.04, 7.88, 3.13], "Al24": [8.16, 9.79, 7.99], "Al25": [4.93, 3.29, 6.98], "Al26": [8.31, 9.95, 0.69], "Al27": [6.52, 5.01, 0.51], "Al28": [3.02, 1.26, 8.93], "Al29": [1.56, 2.87, 6.96], "Al30": [5.95, 0.3, 2.87], "Mg31": [8.68, 3.75, 5.47], "Mg32": [3.55, 6.3, 6.71], "Mg33": [9.9, 6.55, 0.6], "Mg34": [7.75, 8.5, 5.01], "Mg35": [0.29, 4.43, 9.39], "Mg36": [1.4, 7.34, 9.02], "Mg37": [5.56, 8.5, 7.25], "Mg38": [3.33, 4.59, 9.17], "Mg39": [4.09, 8.54, 4.29], "Mg40": [5.49, 2.54, 1.22], "Mg41": [0.75, 2.35, 4.04], "Mg42": [7.63, 3.83, 8.84], "Mg43": [6.4, 1.0, 5.35], "Mg44": [3.48, 1.31, 4.71], "O45": [8.1, 4.94, 7.19], "O46": [8.33, 7.61, 3.38], "O47": [6.29, 2.11, 3.04], "O48": [1.29, 7.9, 0.38], "O49": [3.16, 6.56, 8.63], "O50": [5.9, 4.55, 2.19], "O51": [6.51, 10.25, 7.29], "O52": [3.9, 7.97, 0.52], "O53": [0.26, 6.43, 2.46], "O54": [2.41, 2.96, 5.32], "O55": [3.41, 2.98, 7.92], "O56": [8.26, 8.09, 8.47], "O57": [1.31, 1.8, 8.44], "O58": [5.7, 8.05, 9.17], "O59": [10.15, 0.65, 4.17], "O60": [3.54, 2.92, 1.36], "O61": [8.13, 1.91, 5.16], "O62": [8.53, 8.11, 0.65], "O63": [0.98, 4.48, 7.48], "O64": [10.07, 4.85, 4.65], "O65": [2.24, 0.46, 0.18], "O66": [4.96, 10.26, 4.51], "O67": [8.47, 1.17, 1.51], "O68": [6.98, 4.56, 4.82], "O69": [6.47, 6.74, 0.97], "O70": [3.47, 0.06, 7.75], "O71": [7.61, 5.84, 9.54], "O72": [6.65, 9.45, 1.67], "O73": [9.95, 10.44, 10.28], "O74": [6.72, 7.32, 6.18], "O75": [9.02, 9.45, 6.33], "O76": [9.4, 4.67, 1.2], "O77": [1.54, 4.07, 2.99], "O78": [4.29, 4.69, 4.03], "O79": [7.11, 3.31, 0.3], "O80": [9.12, 1.01, 7.67], "O81": [9.45, 2.94, 2.91], "O82": [1.84, 4.65, 10.42], "O83": [4.72, 1.17, 9.65], "O84": [0.08, 2.43, 6.05], "O85": [3.9, 8.13, 6.25], "O86": [7.34, 0.18, 9.45], "O87": [1.24, 8.59, 7.5], "O88": [9.44, 2.98, 9.72], "O89": [2.2, 10.16, 5.4], "O90": [4.61, 0.6, 1.73], "O91": [6.28, 2.67, 7.94], "O92": [7.46, 10.18, 4.02], "O93": [10.21, 6.29, 9.2], "O94": [5.47, 7.4, 3.31], "O95": [2.14, 5.79, 5.45], "O96": [2.59, 8.63, 3.02], "O97": [5.09, 2.52, 5.4], "O98": [3.23, 5.92, 1.98], "O99": [0.41, 8.31, 4.65], "O100": [2.06, 1.15, 3.04], "O101": [4.9, 5.28, 10.12], "O102": [0.18, 9.35, 2.34], "O103": [5.09, 5.05, 6.88], "O104": [9.89, 6.76, 6.63], "Rh105": [5.0, 9.57, 0.45]}}, "gap_in_hse06_ev": 5.34, "gap_in_r2scan_ev": 4.27, "levels": [{"charges": "+2/+1", "above_valence_edge_in_hse06_ev": 1.06, "below_conduction_edge_in_hse06_ev": 4.28, "above_valence_edge_in_r2scan_ev": 0.45}, {"charges": "+1/0", "above_valence_edge_in_hse06_ev": 2.18, "below_conduction_edge_in_hse06_ev": 3.16, "above_valence_edge_in_r2scan_ev": 1.52}, {"charges": "0/−1", "above_valence_edge_in_hse06_ev": 3.84, "below_conduction_edge_in_hse06_ev": 1.5, "above_valence_edge_in_r2scan_ev": 3.01}], "vertical_levels": [{"from_charge": "+2", "to_charge": "+1", "above_valence_edge_in_hse06_ev": 2.46, "below_conduction_edge_in_hse06_ev": 2.88}, {"from_charge": "+1", "to_charge": "+2", "above_valence_edge_in_hse06_ev": -0.39, "below_conduction_edge_in_hse06_ev": 5.73, "notes_on_hse06": ["Here it lies within the valence band."]}, {"from_charge": "+1", "to_charge": "0", "above_valence_edge_in_hse06_ev": 3.55, "below_conduction_edge_in_hse06_ev": 1.79}, {"from_charge": "0", "to_charge": "+1", "above_valence_edge_in_hse06_ev": 0.87, "below_conduction_edge_in_hse06_ev": 4.47}, {"from_charge": "0", "to_charge": "−1", "above_valence_edge_in_hse06_ev": 5.5, "below_conduction_edge_in_hse06_ev": -0.16, "notes_on_hse06": ["Here it lies within the conduction band."]}, {"from_charge": "−1", "to_charge": "0", "above_valence_edge_in_hse06_ev": 2.27, "below_conduction_edge_in_hse06_ev": 3.07}], "u_by_charge_in_hse06_ev": {"+1": 1.12, "0": 1.66}, "states_in_hse06": [{"charge": "+2", "unpaired_electrons": 1, "carriers": "on or beside the defect", "lowest_of_the_charges_tried_at_fermi_levels": "below 1.06 eV", "formation_energy_in_r2scan_ev": 4.14, "correction_included_in_hse06_ev": 1.07, "bonds_of_the_added_Rh": "O at 1.87, O at 1.92, O at 1.93, O at 2.00, O at 2.21 Å", "atoms_with_most_spin": [{"atom": "Rh105", "spin": 0.59}, {"atom": "O52", "spin": 0.23, "from_the_added_atom_angstrom": 1.9, "bonds": "Al at 1.82, Rh at 1.87, Al at 2.11 Å"}, {"atom": "O83", "spin": 0.12, "from_the_added_atom_angstrom": 2.0, "bonds": "Al at 1.77, Rh at 2.00, Al at 2.05 Å"}], "other_minima": [{"uncorrected_energy_over_this_in_hse06_ev": 0.57, "unpaired_electrons": 3}], "unpaired_electrons_tried_in_either_method": [1, 3, 5], "starts": {"HSE06": 2, "r²SCAN": 18}, "largest_force_ev_per_angstrom": 0.034, "relaxed_positions_of_atoms_that_moved_over_0.15_angstrom": {"Al21": [2.23, 7.38, 1.87], "Al26": [8.5, 10.01, 0.57], "Al29": [1.4, 2.88, 6.85], "Mg40": [5.53, 2.75, 1.22], "O47": [6.07, 2.08, 2.99], "O52": [3.93, 7.9, 0.74], "O53": [0.47, 6.55, 2.38], "O55": [3.54, 2.93, 8.08], "O58": [5.6, 8.22, 9.35], "O61": [8.07, 1.84, 5.02], "O72": [6.43, 9.42, 1.58], "O83": [4.86, 1.13, 9.77], "O84": [-0.05, 2.5, 5.92], "O90": [4.43, 0.33, 1.72], "O92": [7.42, 10.08, 3.85], "O96": [2.55, 8.55, 3.13], "Rh105": [4.91, 9.45, 0.4]}}, {"charge": "+1", "unpaired_electrons": 2, "carriers": "on or beside the defect", "lowest_of_the_charges_tried_at_fermi_levels": "above 1.06 eV and below 2.18 eV", "formation_energy_in_r2scan_ev": 4.59, "correction_included_in_hse06_ev": 0.36, "bonds_of_the_added_Rh": "O at 1.94, O at 1.97, O at 2.06, O at 2.20, O at 2.22 Å", "atoms_with_most_spin": [{"atom": "Rh105", "spin": 1.46}, {"atom": "O52", "spin": 0.21, "from_the_added_atom_angstrom": 1.9, "bonds": "Al at 1.79, Al at 1.91, Rh at 1.94 Å"}, {"atom": "O72", "spin": 0.16, "from_the_added_atom_angstrom": 2.2, "bonds": "Al at 1.81, Al at 1.88, Al at 2.01, Rh at 2.20 Å"}, {"atom": "O83", "spin": 0.12, "from_the_added_atom_angstrom": 2.1, "bonds": "Al at 1.77, Al at 1.93, Rh at 2.06 Å"}], "other_minima": [{"uncorrected_energy_over_this_in_hse06_ev": 0.03, "unpaired_electrons": 0}, {"uncorrected_energy_over_this_in_hse06_ev": 0.94, "unpaired_electrons": 4}], "unpaired_electrons_tried_in_either_method": [0, 2, 4], "starts": {"HSE06": 3, "r²SCAN": 15}, "largest_force_ev_per_angstrom": 0.033, "relaxed_positions_of_atoms_that_moved_over_0.15_angstrom": {"Al21": [2.35, 7.43, 1.77], "O47": [6.12, 2.08, 2.99], "O52": [3.85, 7.86, 0.67], "O53": [0.43, 6.5, 2.39], "O58": [5.58, 8.16, 9.29], "O90": [4.51, 0.35, 1.68], "Rh105": [4.92, 9.43, 0.33]}}, {"charge": "0", "unpaired_electrons": 1, "carriers": "on or beside the defect", "lowest_of_the_charges_tried_at_fermi_levels": "above 2.18 eV and below 3.84 eV", "formation_energy_in_r2scan_ev": 6.11, "bonds_of_the_added_Rh": "O at 2.02, O at 2.02, O at 2.15, O at 2.31, O at 2.39 Å", "atoms_with_most_spin": [{"atom": "Rh105", "spin": 0.84}], "other_minima": [{"uncorrected_energy_over_this_in_hse06_ev": 0.24, "unpaired_electrons": 3}], "unpaired_electrons_tried_in_either_method": [1, 3], "starts": {"HSE06": 2, "r²SCAN": 13}, "largest_force_ev_per_angstrom": 0.038, "relaxed_positions_of_atoms_that_moved_over_0.15_angstrom": {"Mg40": [5.46, 2.45, 1.06], "O47": [6.16, 2.08, 2.93], "O52": [4.02, 7.72, 0.76], "O83": [4.78, 1.4, 9.72], "O90": [4.53, 0.4, 1.65], "Rh105": [4.82, 9.49, 0.22]}}, {"charge": "−1", "unpaired_electrons": 2, "carriers": "on or beside the defect", "lowest_of_the_charges_tried_at_fermi_levels": "above 3.84 eV", "formation_energy_in_r2scan_ev": 9.12, "correction_included_in_hse06_ev": 0.03, "bonds_of_the_added_Rh": "O at 2.14, O at 2.23, O at 2.34, O at 2.40 Å", "atoms_with_most_spin": [{"atom": "Rh105", "spin": 1.71}], "other_minima": [{"uncorrected_energy_over_this_in_hse06_ev": 0.11, "unpaired_electrons": 0}], "unpaired_electrons_tried_in_either_method": [0, 2, 4], "starts": {"HSE06": 2, "r²SCAN": 13}, "largest_force_ev_per_angstrom": 0.017, "relaxed_positions_of_atoms_that_moved_over_0.15_angstrom": {"Al18": [4.44, 6.85, 9.77], "Mg40": [5.43, 2.45, 1.08], "O52": [3.89, 7.63, 0.57], "O58": [5.67, 7.86, 9.06], "O83": [4.67, 1.6, 9.71], "O98": [3.12, 5.84, 2.13], "Rh105": [4.87, 9.5, 0.21]}}]}